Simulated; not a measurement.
{"formula": "V2CoB2", "space_group": "P4/mbm", "property": "optical response and colour of a metal", "method": {"name": "r²SCAN", "program": "dft", "known_error": "In our tests on 21 metals, its reflectance near 633 nm missed the measured one by 4 percentage points in the median, but by 19 to 28 in copper, TiN and AuAl₂, and in an earlier test by 38 in VN."}, "notes": ["The spectrum is that of independent particles, without local fields or spin–orbit coupling. The free electrons' damping isn't calculated, but taken as 0.1 eV. The transitions between bands are smeared by 0.1 eV, and their lifetimes, which would smooth peaks and dips, are left out.", "A reflectance is a flat surface's at normal incidence, and the colour is that of its mirror reflection in daylight. They and ε are means over polarisations. The film is free-standing and has that mean ε, and the sunlight is AM1.5G. The sphere is far smaller than the wavelength, and a value for a range is a mean over photon energy.", "These are the figures of the magnetic order that is given, and can change much with that order. The plasma energy and colour can be far off if the moments are false.", "The lowest plasmon is taken as the first energy at which ε₁ rises through zero with an ε₂ under 2, or under 5 if that zero is sharp. The strongest peak of energy loss can lie far higher. Over 8 eV ε₁ often grazes zero, so the plasmon can be many eV wide, and another zero could have counted. Its energy hasn't been tested against measurement.", "The remaining notes are on the crystal's structure and ground state.", "r²SCAN puts the magnetic metals Cr, Fe and Co too low in energy beside many of their compounds, so one that has been made can seem unstable, most of all where that element is among its competing phases.", "r²SCAN can give a metal moments that are too large, or that the real one lacks, and can choose the wrong order."], "values": {"unscreened_plasma_energy_of_free_electrons_eV": 3.36, "least_unscreened_plasma_energy_over_polarisations_eV": 3.18, "polarisation_of_plasmon_and_onset": "along c", "lowest_plasmon_eV": 22.93, "interband_onset_eV": null, "reflectance_percent": {"450 nm": 52, "550 nm": 52, "633 nm": 55, "650 nm": 56}, "permittivity_at_633_nm": {"ε1": 4.0, "ε2": 26}, "interband_ε2": {"0.5 eV": 45, "0.75 eV": 36, "1 eV": 30, "1.25 eV": 32, "1.5 eV": 32, "2 eV": 25, "3 eV": 21, "5 eV": 9.9}, "colour_CIELAB": {"L*": 78, "a*": 1, "b*": 1, "C*": 2}, "sunlight_absorbed_by_an_opaque_piece_percent": 44, "daylight_through_a_10_nm_film_percent": 19, "width_of_hyperbolic_range_eV": 0.0, "absorption_of_a_small_sphere_in_water_um2_per_um3": {"400 to 700 nm": 11, "700 to 1350 nm": 3.8}, "mean_interband_ε2_from_800_to_2500_nm": 34}, "structure": {"cell": {"a": 5.524, "c": 3.048}, "sites": [["V", "4g", 0.1779, 0.6779, 0], ["Co", "2b", 0, 0, 0.5], ["B", "4h", 0.3872, 0.8872, 0.5]], "relaxed_in": "r²SCAN", "starting_structure": "a calculated one from the Alexandria database"}, "ground_state": {"method": "r²SCAN", "program": "dft", "energy_above_hull_meV_per_atom": 42, "magnetic_order": "ferromagnetic"}, "notes_on_the_results": {"notes": ["The free electrons' plasma energy is 3.36 eV (3.2 across c and 3.7 along c). The plasmon is given for light polarised along c, where the crystal conducts best. That polarisation's ε₁ first rises through zero at 0.61 eV, but with an ε₂ of 51 that is too damped to count as a plasmon. The lowest zero that is sharp, or has little loss, is the plasmon at 22.93 eV.", "For light polarised along c, the ε₂ of the transitions between bands is already over 1 at 0.3 eV, the lowest energy that is looked at, so no onset is given. A clear window, in which it stays under 1 just above the plasmon, is looked for only where the plasmon lies under 5 eV.", "At 633 nm, depending on the polarisation, it reflects 57% across c and 52% along c, a contrast of 6 points by the unrounded values.", "The absorption of a small sphere of it in water has no strong, clear peak between 0.5 and 5 eV, but rises to 54 μm² per μm³ by 5 eV. The sphere's plasmon needs ε₁ near −3.5 and a small ε₂.", "From 3.08 eV to 3.45 eV, ε₁ is negative for one polarisation and positive for another, and that is the widest of several such stretches. But to count as hyperbolic it has to be larger in size than ε₂ in both, and no such range is 0.05 eV wide. Within that stretch it comes nearest at 3.20 eV, where ε is −0.38 + 18i across c and 2.4 + 19i along c."]}, "run_times": {"this_property": ["r²SCAN single point with independent-particle optics (10 atoms, 980 k-points, 490-point k-mesh for the optics, 116 bands, k·p interpolation between the k-points, spin-polarised): 2.2 min on 4 vCPUs (AMD EPYC)."]}}